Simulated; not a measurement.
{"formula": "In2Te2Se", "space_group": "I4_1md", "property": "spin–orbit splittings at the band edges", "method": {"name": "r²SCAN with spin–orbit coupling", "program": "dft", "known_error": "In our tests on 11 semiconductors with no atom heavier than tellurium, r²SCAN's split-off energies were typically 5% under the measured ones (in Carrier and Wei, arXiv:cond-mat/0403409), while its gaps are usually too narrow, and its spin splittings have had only one test against measurement (Sakano et al., arXiv:1205.3005)."}, "notes": ["The bands, and so the gap, were made self-consistent with spin–orbit coupling, with no atom moved.", "Coordinates of k are in the reciprocal axes of the conventional cell.", "The remaining notes are on the crystal's structure and ground state.", "The gap in r²SCAN+rVV10 is typically 20 to 30% too narrow, by our tests.", "With spin–orbit coupling a gap in r²SCAN+rVV10 is usually too narrow, so it needn't be nearer the real one than the gap without."], "structure": {"cell": {"a": 7.917, "c": 12.769}, "sites": [["In", "8b", 0, 0.2413, 0], ["Te", "8b", 0, 0.2371, 0.2191], ["Se", "4a", 0, 0, 0.6315]], "relaxed_in": "r²SCAN+rVV10", "starting_structure": "a calculated one from the Alexandria database"}, "values": {"r²SCAN_gap_without_the_coupling_eV": 1.54, "r²SCAN_gap_with_the_coupling_eV": 1.41, "valence_top_at": "Γ", "conduction_bottom_at": "near k = (0.01, 0.01, 0)", "valence_spin_splitting_meV": 0, "valence_spin_splitting_coefficient_α_eV_Å": 0.05, "conduction_spin_splitting_meV": 10, "conduction_spin_splitting_coefficient_α_eV_Å": 0.41}, "ground_state": {"method": "r²SCAN+rVV10", "program": "dft", "energy_above_hull_meV_per_atom": 83, "magnetic_order": "none"}, "notes_on_the_results": {"notes": ["Without the coupling, neither edge is a threefold level that lies clear of the other bands, so no split-off energy is given.", "Spins at the valence edge: the band's two branches lie within 1 meV of each other. Near Γ they part by 2αk, with a linear coefficient α of 0.05 eV Å across [0 0 1] and next to nothing along it. The two branches carry next to no spin.", "Spins at the conduction edge: the band's two branches lie 9.5 meV apart. The edge lies 0.012 Å⁻¹ from Γ, where time reversal makes them meet, and 2.3 meV lower than the band there. Near Γ they part by 2αk, with a linear coefficient α of 0.41 eV Å across [0 0 1] and next to nothing along it. The spins circle round the point at right angles to k, in Rashba's pattern. Their component along any one axis makes up at most 50% of their squared length, with each direction of k weighted by its splitting squared. Rashba's pattern makes up 100% of the spins' squared length, with the same weights."]}, "run_times": {"this_property": ["r²SCAN single point, 2 runs (10 atoms): 15 s (3×3×3 k-mesh) and 34 s (5×5×5 k-mesh) on 4 vCPUs (AMD EPYC).", "r²SCAN single point with band energies, 2 runs (10 atoms, 3×3×3 k-mesh): 19 s (bands at 3 k-points) and 30 s (bands at 21 k-points) on 4 vCPUs (AMD EPYC).", "r²SCAN+SOC single point with band energies (10 atoms, 3×3×3 k-mesh, with a search for the band edges over many further k-points): 45 s on 16 vCPUs (AMD EPYC).", "Together these used 19 vCPU-minutes."]}}